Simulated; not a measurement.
{"formula": "MnIn2Se3S", "space_group": "P1", "property": "magnetic ground state among collinear orders", "method": {"name": "r²SCAN+rVV10", "program": "dft", "known_error": "On insulators without a U in our tests, it told rightly whether a magnet has a net moment or is an antiferromagnet in 124 of 135, missed measured ordered moments by 0.4 μB on average, and gave an order to 9 of 22 that really have none. Its competing phases and elements may have used one too. Put on one zero, their energies agreed within 0.13 meV per atom in nine of ten, but about one magnetic run in fifty ended in another state."}, "notes": ["The moments are spins alone, and a site's is that within a sphere whose radius is about 0.4 of its atom's shortest bond.", "Without a U, the gap in r²SCAN+rVV10 of a compound with moments on an open d shell can be several times too narrow."], "caution": "Some of these results are doubtful; see the notes after them.", "structure": {"cell": {"a": 5.716, "b": 5.747, "c": 6.998, "alpha": 65.81, "beta": 66.05, "gamma": 89.72}, "sites": [["Mn", "1a", 0, 0, 0], ["In", "1a", 0.2412, 0.7553, 0.5105], ["In", "1a", 0.4861, 0.5055, 0.0067], ["Se", "1a", 0.0746, 0.1372, 0.2755], ["Se", "1a", 0.6351, 0.6019, 0.2749], ["Se", "1a", 0.8556, 0.3611, 0.7379], ["S", "1a", 0.3727, 0.8924, 0.7531]], "relaxed_in": "r²SCAN+rVV10", "starting_structure": "a calculated one from the Open Quantum Materials Database"}, "values": {"magnetic_order": "antiferromagnetic", "kind_of_order_is_decided_in_this_method": true, "net_moment_μB_per_formula_unit": 0.0, "site_moments_μB": {"Mn": [4.19, -4.19]}, "list_of_orders": [{"order": "the ground state's order (spins opposed in all of the Mn–Mn pairs at 5.72 Å, none at 5.75 Å, 1/3 at 7.00 Å and all at 7.04 Å)", "energy_meV_per_magnetic_atom": -9.7}, {"order": "spins opposed in none of the Mn–Mn pairs at 5.72 Å, all at 5.75 Å, 2/3 at 7.00 Å and none at 7.04 Å", "energy_meV_per_magnetic_atom": -9.4}, {"order": "spins opposed in none of the Mn–Mn pairs at 5.72 Å, all at 5.75 Å, 1/3 at 7.00 Å and all at 7.04 Å", "energy_meV_per_magnetic_atom": -9.4}, {"order": "spins opposed in all of the Mn–Mn pairs at 5.72 Å, none at 5.75 Å, 2/3 at 7.00 Å and none at 7.04 Å", "energy_meV_per_magnetic_atom": -9.1}, {"order": "parallel spins", "energy_meV_per_magnetic_atom": 0}]}, "ground_state": {"method": "r²SCAN+rVV10", "program": "dft", "energy_above_hull_meV_per_atom": 24}, "notes_on_the_results": {"notes": ["By their coarse meshes of k-points, the list's energies can be several meV off.", "Spins are opposed in all of the Mn–Mn pairs at 5.72 Å and in none at 5.75 Å. The spins form alternating (100) layers, 5.1 Å apart.", "This is the lowest state found from eight collinear starts. The list's distances and energies, per Mn, are from rougher runs with fewer k-points, on the structure relaxed from parallel spins. With the full k-points, and relaxed only where that promised a gain, this state lies 9.5 meV per Mn below parallel spins. Relaxing this order promised next to no gain, so its structure is the one to which the parallel start relaxed. The list leaves out further states, from −3.6 up."]}}